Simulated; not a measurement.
{"formula": "Ba2NiTe2F2", "space_group": "P-4m2", "property": "Bader charges", "method": {"name": "r²SCAN, with Bader's analysis of the density", "program": "our DFT code", "known_error": "In our tests on over 100 crystals, our DFT code's and VASP's mean charges of an element differed by 0.01 e in the median, and by about 0.3 e at most, in perchlorates, where our DFT code's match a calculation with all the electrons."}, "notes": ["A Bader charge is not an oxidation state: in a salt it's usually smaller, and in an alloy it also counts how the atoms share the space.", "Our own script averages the atoms' charges, and gives any maximum of the density on a bond between two like atoms of a non-metal or metalloid to those atoms.", "Electrons between the atoms, as in an electride, count as an atom's unless the density has a maximum there.", "The values leave out spin–orbit coupling."], "caution": "The crystal's structure or ground state is in some doubt; see the notes after the results.", "structure": {"cell": {"a": 4.48, "c": 8.71}, "sites": [["Ba", "2g", 0, 0.5, 0.3336], ["Ni", "1a", 0, 0, 0], ["Te", "2g", 0, 0.5, 0.8664], ["F", "1c", 0.5, 0.5, 0.5], ["F", "1d", 0, 0, 0.5]], "relaxed_in": "r²SCAN", "starting_structure": "a calculated one from the Open Quantum Materials Database"}, "values": {"mean_charges_e": {"Ba": 1.56, "Ni": 0.08, "Te": -0.74, "F": -0.86}, "mean_basin_volumes_Å3": {"Ba": 25.2, "Ni": 15.4, "Te": 39.2, "F": 15.3}}, "ground_state": {"method": "r²SCAN", "program": "our DFT code", "energy_above_hull_meV_per_atom": 65, "magnetic_order": "antiferromagnetic"}, "notes_on_the_results": {"notes": ["The remaining notes are on the crystal's structure and ground state.", "Only some starts reach its moments, and DFT often gives such a metal moments that the real one lacks, so this one's may not be real."]}, "run_times": {"this_property": ["Our DFT code, r²SCAN single point with Bader charges (14 atoms, 256 k-points, spin-polarised): 31 s on 16 vCPUs (AMD EPYC)."]}}